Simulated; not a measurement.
{"fragment": "CH3CHCH3", "formula": "C3H7", "face": "C54-TiSi₂(131)", "about": "Part of a network of reactions for the thermal atomic layer deposition of TiSi2 on itself. The slab was cut from the crystal at rev-vdW-DF2's lattice (a = 4.805, b = 8.267, c = 8.541 Å), and is 7.5 Å thick, with its lowest 50% of atoms held and Si and Ti outermost. In rev-vdW-DF2 its surface energy is 10% above that of the lowest face that was tried, (111), at chemical potentials midway between those of the film's equilibria with its two neighbouring solids. In rev-vdW-DF2's tests of this slab with Cl, CO and an adatom, a finer k-mesh than the energies' moved an energy of adsorption by up to 0.01 eV (0.8%), a wider cell (where the site was the same) by 0.008 eV (0.5%), and more held layers by 0.01 eV (0.7%), where the percentages are of those energies' mean size. By rev-vdW-DF2's static energies this ending would take up more Si even at the film's Si-poor limit, so a lone fragment here binds to a face that would probably be partly covered. The film is taken to be this form of the crystal, though it may grow in another, or be amorphous.", "method": "Plane-wave PAW DFT. rev-vdW-DF2 made the structures and vibrations, from starts that learned potentials proposed, and r²SCAN+rVV10, optB88-vdW and RPBE are single points on those structures. optB88-vdW is close kin to rev-vdW-DF2, so their agreement shows little, and RPBE has no dispersion, so it binds large fragments too weakly. A star marks what is adsorbed. Each fragment is alone in its cell on a clean face, where a film that grows is crowded and rough. Energies are electronic, with no zero-point energy unless they say so. The slab is Ti24Si48, with its lowest 36 atoms held, in a cell of 1.11 nm² by 25 Å, with a dipole correction. Its k-mesh is 2×2 shifted for structures and 3×3 shifted for energies, which are extrapolated from a Gaussian smearing of 0.2 eV. Each energy had a search for lower electronic states. rev-vdW-DF2's also tested for a magnet, and the other methods have spin only where it found one. Free molecules and solids were relaxed in rev-vdW-DF2 too, in cells and meshes of their own, and each method has one cutoff for them and the slab. Atoms count as bonded within 1.22 times the sum of their covalent radii plus 0.1 Å, and hollows of different stacking aren't told apart. Wavenumbers are with the slab held still, so by the reduced mass the stretch of a bond to one of its atoms is too low, by up to about half where that atom is much the lighter.", "search": "The learned potential PET-MAD relaxed 112 starts, which were made by docking it at random sites. It then tried 64 changes to the lowest. Another learned potential relaxed 144 more starts. DFT relaxed 5 of the proposed structures.", "known_errors": ["Against 9 binding energies of H, O and small molecules on Ru, Rh and Ir, derived from measurements, the mean absolute error was 0.33 eV (29% of the mean size) in rev-vdW-DF2, 0.49 (43%) in r²SCAN+rVV10, 0.33 (29%) in optB88-vdW and 0.29 (25%) in RPBE. In rev-vdW-DF2, all of them were too strong. RPBE's error is mostly that of NH₃ and two alkanes, which it binds too weakly or not at all. In rev-vdW-DF2, 7 differences between them of over 0.2 eV (0.61 on average) were 25% off, and 100% had the right sign. So rev-vdW-DF2 missed our pass mark (0.2 eV and 25%, with differences under 50% off and 85% right in sign). Trends between faces are barely tested. No measured case had a halogen, a precursor or a large ligand, or was on Mo or a compound.", "A random 75 early fragments were searched again, about three times as hard and from another seed. In rev-vdW-DF2 that found a state over 0.1 eV lower (3% of a mean formation energy) in 6 of them, by at most 0.8 eV. The larger ones among them had had about 50 to 65 starts on PET-MAD, where later ones have 112."], "formation_energy_eV": {"reaction": "3 CH4(g) → CH3CHCH3* + 2.5 H2(g)", "rev-vdW-DF2": 1.16, "r²SCAN+rVV10": 1.29, "optB88-vdW": 1.13, "RPBE": 2.26, "range": "1.13 eV, 77% of their mean size (0.16 eV without RPBE)", "signs": "agree"}, "in_rev-vdW-DF2": {"bonded": "C to 1 Ti; C to 1 Si", "bonds_to_the_slab_Å": {"C1–Ti(s)": [2.56], "C5–Si(s)": [1.97]}, "own_bonds_Å": {"C1–C5": 1.53, "C5–C7": 1.53}, "bader_charge_e": -0.63, "bader_charges_e": {"C1": -0.07, "C5": -0.53, "C7": 0.02}, "work_function_eV": {"clean": 4.38, "with_it": 3.94}, "d_band_centre_of_the_bonded_atoms_when_clean_eV": 0.95, "largest_move_of_a_slab_atom_Å": 0.15, "poses_and_their_eV_above_it_on_the_structures_mesh": [["C to 1 Ti; C to 1 Si", 0.0], ["C to 1 Si; C to 1 Ti", 0.0], ["C to 1 Si", 0.17], ["C to 1 Ti (×2); H to 1 Ti", 0.31]], "structure_Å": "C1 0.00 0.00 2.28; H2 0.15 -1.00 1.80; H3 0.80 0.73 2.00; H4 0.17 -0.19 3.36; C5 -1.39 0.57 2.00; H6 -2.14 -0.21 2.25; C7 -1.64 1.82 2.85; H8 -2.66 2.20 2.72; H9 -1.49 1.59 3.93; H10 -0.94 2.63 2.58; Ti(s) 1.02 -0.22 -0.05; Si(s) -1.58 0.91 0.07"}, "run_times": ["a search for a fragment's poses with the learned potential PET-MAD (82 atoms): 417 s on 16 vCPUs (Intel Xeon).", "relaxations with a learned potential, and not DFT (82 atoms): 20 s on one shared H100.", "rev-vdW-DF2 relaxation of a slab, 6 runs (72 to 82 atoms): 31 to 185 s each on 16 vCPUs (AMD EPYC, Intel Xeon).", "rev-vdW-DF2 single point on a slab, with a search for lower electronic states, 3 runs (72 to 82 atoms): 14 to 344 s each on 16 vCPUs (AMD EPYC).", "r²SCAN+rVV10 single point on a slab, with a search for lower electronic states, 2 runs (72 to 82 atoms): 104 to 205 s each on 16 vCPUs (AMD EPYC, Intel Xeon).", "optB88-vdW single point on a slab, with a search for lower electronic states, 2 runs (72 to 82 atoms): 31 to 56 s each on 16 vCPUs (AMD EPYC).", "RPBE single point on a slab, with a search for lower electronic states, 2 runs (72 to 82 atoms): 40 to 88 s each on 16 vCPUs (Intel Xeon).", "rev-vdW-DF2 force constants of an adsorbate by finite differences in the DFT code, 2 runs (82 atoms): 279 to 463 s each on 16 vCPUs (AMD EPYC)."]}